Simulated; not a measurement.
{"formula": "(C10H10N2)(C4O4)", "space_group": "P-1", "property": "relaxed structure and formation energy", "method": {"name": "r²SCAN+rVV10", "program": "dft", "known_error": "On molecular and organic crystals with hydrogen in our tests, none with a Hubbard U, it put 14 formation energies 0.1 eV per atom below their measured enthalpies, and made volumes 5% too small, on average. Its competing phases and elements may have used any of our builds. Put on one zero, their energies agreed within 0.13 meV per atom in nine of ten, but about one magnetic run in fifty ended in another state."}, "notes": ["The hull is built from a list of measured and predicted phases of these elements, in the same method. Most of those were relaxed by a learned potential and then loosely by DFT, which in a few left the potential's cell as it was.", "The formation energy leaves out zero-point energy, which matters with so much hydrogen, and in our tests those of compounds rich in N–H bonds lay 0.06 to 0.19 eV per atom below their measured enthalpies.", "The cohesive energy is relative to free atoms, and not to free molecules.", "An organic compound can lie far above the hull and still keep, since its bonds change only over high barriers.", "A label such as C1 counts that element's sites, in the structure's order.", "The formation energy is relative to graphite, H₂ molecules, O₂ molecules and N₂ molecules.", "Our list of phases has no other structure of this formula, so none was compared.", "In a crystal of molecules, the gap in r²SCAN+rVV10 was typically 35 to 45% narrower than by G₀W₀ in our tests."], "structure": {"cell": {"a": 3.7, "b": 8.577, "c": 9.749, "alpha": 113.36, "beta": 98.19, "gamma": 99.13}, "sites": [["C", "2i", 0.0225, 0.4294, 0.459], ["C", "2i", 0.0815, 0.2585, 0.3626], ["C", "2i", 0.3089, 0.7506, 0.2924], ["C", "2i", 0.3407, 0.8653, 0.1119], ["C", "2i", 0.3955, 0.5996, 0.1969], ["C", "2i", 0.428, 0.7178, 0.0117], ["C", "2i", 0.4566, 0.5806, 0.0532], ["H", "2i", 0.201, 0.9938, 0.3221], ["H", "2i", 0.2482, 0.7721, 0.4031], ["H", "2i", 0.3064, 0.9757, 0.0879], ["H", "2i", 0.4028, 0.4975, 0.2354], ["H", "2i", 0.47, 0.7125, 0.9026], ["O", "2i", 0.0697, 0.1504, 0.4218], ["O", "2i", 0.1389, 0.2323, 0.2333], ["N", "2i", 0.2845, 0.8785, 0.2483]], "relaxed_in": "r²SCAN+rVV10", "before_relaxation": {"source": "a measured one from the Crystallography Open Database", "space_group": "P-1", "cell": {"a": 3.805, "b": 8.674, "c": 9.914, "alpha": 114.33, "beta": 96.16, "gamma": 99}, "sites": [["C", "2i", 0.0243, 0.4307, 0.4598], ["C", "2i", 0.0882, 0.2601, 0.3605], ["C", "2i", 0.3057, 0.7558, 0.2897], ["C", "2i", 0.3326, 0.8618, 0.1106], ["C", "2i", 0.3942, 0.6046, 0.1954], ["C", "2i", 0.4219, 0.7139, 0.0111], ["C", "2i", 0.4546, 0.5812, 0.0529], ["H", "2i", 0.21, 0.9767, 0.3075], ["H", "2i", 0.2642, 0.7713, 0.3868], ["H", "2i", 0.3098, 0.9521, 0.0817], ["H", "2i", 0.4137, 0.5166, 0.2276], ["H", "2i", 0.4609, 0.7026, 0.9147], ["O", "2i", 0.0909, 0.1554, 0.4197], ["O", "2i", 0.1344, 0.233, 0.2331], ["N", "2i", 0.2778, 0.8806, 0.2464]]}}, "values": {"formation_energy_eV_per_atom": -0.201, "energy_above_hull_meV_per_atom": 284, "cohesive_energy_eV_per_atom": 5.28, "band_gap_eV": 2.13, "gap_is_direct": true, "least_direct_gap_eV": 2.13, "density_g_per_cm3": 1.64, "volume_Å3_per_atom": 9.1, "magnetic_order": "none", "dimensions_of_bonding": 0, "is_polar": false, "nearest_neighbours_Å": {"C–H": 1.08, "H–N": 1.09, "C–C": 1.21, "C–O": 1.25}, "neighbours": {"C1": "2 C at 1.21 and 1.47 Å (179° apart)", "C2": "2 O at 1.25 and 1.27 Å (126° apart) and 1 C at 1.47 Å", "C3 and C4": "1 H at 1.08 Å, 1 N at 1.34 Å and 1 C at 1.38 Å (N–C–C 120 to 121°)", "C5 and C6": "1 H at 1.08 Å and 2 C at 1.38 to 1.40 Å (C–C–C 120°)", "C7": "3 C (2 at 1.40 and 1 at 1.48 Å)", "H1": "1 N at 1.09 Å, facing 1 O at 1.51 Å (N–H···O 178°)", "H2, H3, H4 and H5": "1 C at 1.08 Å", "O1 and O2": "1 C at 1.25 to 1.27 Å", "N": "1 H at 1.09 Å and 2 C at 1.34 Å (C–N–C 122°)"}, "lowest_mixture_of_other_formulas": [{"formula": "(NH4)2CO3·H2O", "space_group": "Pnma", "share_of_atoms": 0.567, "formation_energy_eV_per_atom": -0.855, "structure_is_from": "OQMD"}, {"formula": "C", "share_of_atoms": 0.433}], "energy_above_that_mixture_meV_per_atom": 284}, "measured": ["Measured at 180 K: a = 3.805 Å, b = 8.674 Å, c = 9.914 Å, α = 114.33°, β = 96.16° and γ = 99.00° (Chen et al., Acta Crystallographica C, 2015; COD 2019921). The relaxed volume is 5.5% smaller. In the measured cell, the relaxed fractional coordinates put every atom but H within 0.10 Å of its measured place, and every H within 0.21 Å. A measured place of H is often rough, above all where it was found with X-rays, which hardly see H and put it too near the atom that it is bonded to.", "Measured: volume 9.91 Å³/atom (293 K, diffraction)."], "notes_on_the_results": {"notes": ["DFT reaches this structure both by itself and after a learned potential has taken the relaxation's first steps. No distortion of lower symmetry was looked for, except any that an order of spins or orbitals brings, so the crystal may be unstable against one.", "Its volume ends 6% smaller than in the measured structure from which it began. The calculation leaves out thermal and zero-point expansion.", "The strongest bonds, judged by their lengths, form separate C₁₀H₁₀N₂ and C₄O₄ groups, and the shortest contact between those is H–O at 1.51 Å. Between atoms other than H it is O–N at 2.60 Å.", "No moments survive from a start with parallel spins.", "The band gap is direct, at the zone-boundary point k = (0, 0.5, −0.5). The conduction bands are as low at the zone-boundary point k = (0, 0, 0.5), to within 0.01 eV. Here k is in the reciprocal axes of the conventional cell."]}, "run_times": {"relaxation_and_ground_state": ["The learned potential PET-MAD, first guess at the structure, which DFT may not use (30 atoms): 16 s on 4 vCPUs (Intel Xeon).", "r²SCAN+rVV10 single point, 2 runs (30 atoms, 40 k-points, spin-polarised): 7 to 8 s each on 16 vCPUs (AMD EPYC).", "r²SCAN+rVV10 relaxation, 4 runs (30 atoms): from 8 s (48 k-points, 2 steps) to 20 s (40 k-points, 16 steps) on 16 vCPUs (AMD EPYC), summing to 50 s.", "r²SCAN+rVV10 single point with band energies, 3 runs (30 atoms, 48 k-points): from 7 s (bands at 30 k-points) to 9 s (bands at 157 k-points) on 16 vCPUs (AMD EPYC), summing to 24 s.", "Together these used 25 vCPU-minutes."]}}